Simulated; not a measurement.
{"title": "Electromigration: the electrons' wind on dissolved Ga as it jumps into a vacancy of Nb", "method": "Plane-wave PAW DFT, at 570 eV with a Fermi–Dirac smearing of 0.1 eV and no spin–orbit coupling, in a cell of 64 sites at the cold lattice. r²SCAN relaxed this named jump's ends, from shaken starts, and its path, by a nudged elastic band of five images, and searched its start and top for lower electronic states. Other routes through the crystal weren't searched here. On a spline through that band, and with no further relaxation, 11 images (half of them by symmetry) gave self-consistent Hamiltonians on 5×5×5 k-points, which the program projected on s, p and d orbitals on 2×2×2. The highest energy is that of a parabola through the top three. The wind is from our own script, and not from that program. It sets each Hamiltonian into the infinite crystal, solves for the scattered waves at the Fermi level (broadened by 0.06 eV) to all orders, fills them as a current would with one relaxation time for all, and sums their work on the atom and its yielding neighbours. Between images it interpolates the Hamiltonians by a cubic, and takes more points of that wherever the force peaks. PBEsol, RPBE and LAK take the same path, scaled to each one's own volume of the crystal, and start from the same spin state. This is a jump in the bulk, whereas atoms in a thin line mostly move along its boundaries and faces. LAK's energies aren't given.", "our tests": "From cells of 64 sites to ones of 108 or 125, r²SCAN's K changed by 1 to 11% for the own atoms of Al, Cu and Mo, by 9 µΩ·cm (over half of a value near zero) for Rh's, and by 40% for Ni in NiAl. From about 100 sites to twice as many, it changed by 7% for that jump and by 4% for one of Al in CuAl2. Twice as many images changed it by 2% or less for Mn in Cu and Nb in Al3Nb, by 3 and 12 µΩ·cm (17% and nearly all, of values near zero) for Ir in IrAl and Rh in RhSi, and by 6 to 48% for Co in Cu, Rh, Ir, W and Co2Si, whose electronic state seems to switch on the way. A band of 11 images changed it by at most 5% in five crooked jumps, and twice the broadening raised Mo's by 11%. On unrelaxed jumps in PBEsol, a rough second route through the program's own linear response gave the force at the top within about 15% in Cu and Al and 35% in Mo. The single relaxation time is untested, and matters most where electrons and holes nearly cancel.", "lab check": "This method missed its lab check. Against 14 firmly measured effective charges times resistivities, nearly all in noble or simple metals, the main method had the wrong sign in 1 (sodium, whose cold cell distorted), and erred by a factor of 1.7 on average, with a wrong sign counted as tenfold. Against 14 less certain ones it had the wrong sign in 4, and the factor was 3.3. In transition metals its sign was wrong in 3 of 4. Most measurements include the direct force, and laboratories differ severalfold. We found none for Ru, Mo, Rh, Ir, W or a compound.", "host": {"formula": "Nb", "structure": "bcc", "space group": "Im-3m (229)", "a, b and c in r²SCAN, Å": [3.304, 3.304, 3.304]}, "jump": {"sites": "from the Nb site to another", "length, Å": 2.86, "in units of a, b and c": [0.5, 0.5, 0.5]}, "result": {"about": "K is the current's work over the whole jump, divided by the jump's length, the charge e and the current density. It's negative where the atom is pushed along the electrons' flow, towards the anode, and K over the metal's resistivity is the wind's part of this jump's effective charge Z*. The field's direct force isn't in it. An element's measured Z* combines all the jumps that carry it through the crystal, and a solute's also has the flow of vacancies around it.", "the wind's coefficient K, in µΩ·cm, for a current along the jump": {"r²SCAN": 61, "PBEsol": 60, "RPBE": 64, "LAK": 66}, "K with the Fermi level 0.05 eV lower and higher, in r²SCAN": [58, 65], "direction": "As calculated, with the current along the jump, the wind pushes it against the electrons' flow in each method, and their range is 10% of their mean. K's real sign may be the opposite, since this method often had the wrong sign against the few, uncertain measurements in transition metals.", "the size of its mean force at 10 MA/cm², in r²SCAN, eV/µm": 0.061, "the highest energy over the start, with no current, eV": {"r²SCAN": 0.79, "PBEsol": 0.69, "RPBE": 0.6}, "rates": {"about": "The common logarithm of (kT/h) exp(−E/kT), per second, for this jump once the vacancy is there, with the highest energy as E. The prefactor is assumed, so it may be a power of ten or two off. In our tests, larger cells changed such barriers by up to 7%, or by up to about 2.5 powers of ten at 105 °C.", "105 °C": {"r²SCAN": 2.4, "PBEsol": 3.7, "RPBE": 4.9}, "400 °C": {"r²SCAN": 7.2, "PBEsol": 8.0, "RPBE": 8.7}}}, "along the path, in r²SCAN": {"the atom's progress along the jump at each image, Å": [0.03, 0.28, 0.55, 0.85, 1.14, 1.43, 1.72, 2.02, 2.31, 2.58, 2.83], "energy at each image, eV": [0.0, 0.1, 0.3, 0.54, 0.72, 0.79, 0.72, 0.54, 0.3, 0.1, 0.0], "K in each stretch between images, µΩ·cm": [122, 102, 62, 26, 8, 8, 26, 62, 102, 122], "its nearest atoms in r²SCAN, Å": {"at the start": ["1 Nb at 2.85", "2 Nb at 2.86", "3 Nb at 2.88", "1 Nb at 2.94", "1 Nb at 3.13", "2 Nb at 3.14", "3 Nb at 3.30"], "at the top": ["6 Nb at 2.77"]}, "the whole defect's resistivity, µΩ·cm per at.%": {"by our script, with Ziman's formula, along the jump": {"at the start": 9.06, "at the middle image": 8.08}, "at the start, as a mean over directions": {"by that formula": 9.27, "by the program's own solver, in r²SCAN": 9.2}}}, "series": ["The electrons' wind on dissolved Ga in conductors for wiring", "The electrons' wind on atoms that jump 2.86 Å into a vacancy of Nb"], "structures, in r²SCAN": {"crystal": {"primitive vectors, Å": [[-1.6522, 1.6522, 1.6522], [1.6522, -1.6522, 1.6522], [1.6522, 1.6522, -1.6522]], "atoms, Å": ["Nb 0 0 0"], "supercell, in primitive vectors": [[4, 0, 0], [0, 4, 0], [0, 0, 4]]}, "the jump's two sites, Å": [[0.0, 0.0, 0.0], [1.6522, 1.6522, 1.6522]], "the atom and its nearest at the start, from its first site": ["Ga 0.016 0.017 0.018", "Nb -1.642 -1.641 1.645", "Nb 1.643 -1.641 -1.644", "Nb -1.644 1.641 -1.646", "Nb 1.644 1.645 -1.717", "Nb 1.646 -1.714 1.649", "Nb -1.718 1.645 1.648", "Nb -1.681 -1.68 -1.679", "Nb 3.148 0.106 0.11", "Nb 0.102 3.151 0.105", "Nb 0.101 0.101 3.156", "Nb -3.279 -0.015 -0.016", "Nb -0.013 -3.279 -0.014", "Nb -0.015 -0.016 -3.284", "Nb 0.022 3.264 3.264", "Nb 3.264 3.263 0.022", "Nb 3.266 0.02 3.267"], "the atom and its nearest at the top, from its first site": ["Ga 0.826 0.826 0.826", "Nb 1.636 -1.695 1.636", "Nb 0.016 3.347 0.016", "Nb 3.351 0.018 0.02", "Nb -1.699 1.634 1.633", "Nb 1.636 1.634 -1.701", "Nb 0.016 0.019 3.353", "Nb 0.048 3.224 3.224", "Nb 1.605 -1.571 -1.571", "Nb -1.573 1.603 -1.573", "Nb 3.225 0.05 3.225", "Nb -1.574 -1.573 1.604", "Nb 3.226 3.225 0.049", "Nb 3.242 3.24 3.235", "Nb -1.589 -1.588 -1.582", "Nb 1.631 4.987 1.633", "Nb 0.021 -3.335 0.02", "Nb -3.335 0.019 0.018", "Nb 4.988 1.633 1.634", "Nb 1.636 1.635 4.988", "Nb 0.016 0.017 -3.336"]}, "run_times": ["r²SCAN relaxation of the perfect crystal (1 atoms): 4 s on 8 vCPUs (AMD EPYC).", "r²SCAN relaxations and nudged elastic band in the DFT code (63 atoms): 5,091 s on 16 vCPUs (Intel Xeon 6975P-C).", "r²SCAN single points along a jump, with their models in local orbitals, in the DFT code (63 atoms): 1,399 s on 16 vCPUs (Intel Xeon).", "PBEsol stresses of the perfect crystal, for its volume, in the DFT code (1 atoms): 7 s on 8 vCPUs (AMD EPYC).", "PBEsol single points along a jump, with their models in local orbitals, in the DFT code (63 atoms): 1,330 s on 16 vCPUs (AMD EPYC 9755).", "RPBE stresses of the perfect crystal, for its volume, in the DFT code (1 atoms): 7 s on 8 vCPUs (AMD EPYC).", "RPBE single points along a jump, with their models in local orbitals, in the DFT code (63 atoms): 911 s on 16 vCPUs (Intel Xeon 6975P-C).", "LAK stresses of the perfect crystal, for its volume, in the DFT code (1 atoms): 10 s on 8 vCPUs (AMD EPYC).", "LAK single points along a jump, with their models in local orbitals, in the DFT code (63 atoms): 1,434 s on 16 vCPUs (Intel Xeon 6975P-C).", "r²SCAN residual resistivity in the DFT code (63 atoms): 184 s on 16 vCPUs (Intel Xeon 6975P-C)."]}